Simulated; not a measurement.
{"formula": "Pt15ZnSn4", "space_group": "P4/mmm", "property": "electric field gradients and quadrupole couplings", "method": {"name": "r²SCAN", "program": "dft", "known_error": "These runs use's own PAW data, which differ from the ground state's."}, "notes": ["The gradients are for atoms at rest. Vzz is the tensor's principal value of largest size. A coupling is the size of eQVzz/h, for the isotope's tabulated quadrupole moment Q (Stone, IAEA, INDC(NDS)-0833, 2021). A site's number counts its element's sites in the structure's order.", "Spin–orbit coupling is left out, which can move the gradients at and beside Pt and Sn. In our tests it moved some heavy elements' by next to nothing, and Bi's in Bi₂Se₃ by over half."], "caution": "Some of these results are doubtful; see the notes after them.", "values": {"sites": {"Pt1": {"Vzz_1e21_V_per_m2": -4.9, "asymmetry": 0.0, "Vzz_axis": "along c"}, "Pt2": {"Vzz_1e21_V_per_m2": -16.6, "asymmetry": 0.03, "Vzz_axis": "at right angles to c"}, "Pt3": {"Vzz_1e21_V_per_m2": -16.4, "asymmetry": 0.0, "Vzz_axis": "along c"}, "Pt4": {"Vzz_1e21_V_per_m2": -16.4, "asymmetry": 0.0, "Vzz_axis": "along c"}, "Pt5": {"Vzz_1e21_V_per_m2": -10.4, "asymmetry": 0.03, "Vzz_axis": "at right angles to c"}, "Pt6": {"Vzz_1e21_V_per_m2": -15.9, "asymmetry": 0.0, "Vzz_axis": "at right angles to c"}, "Zn": {"Vzz_1e21_V_per_m2": -0.06, "asymmetry": 0.0, "isotope": "67Zn", "quadrupole_coupling_size_MHz": 0.188, "highest_NQR_line_MHz": 0.056}, "Sn1": {"Vzz_1e21_V_per_m2": 0.63, "asymmetry": 0.0}, "Sn2": {"Vzz_1e21_V_per_m2": 0.67, "asymmetry": 0.0}}}, "structure": {"cell": {"a": 3.999, "c": 19.995}, "sites": [["Pt", "1a", 0, 0, 0], ["Pt", "2e", 0, 0.5, 0.5], ["Pt", "2g", 0, 0, 0.1974], ["Pt", "2g", 0, 0, 0.3991], ["Pt", "4i", 0, 0.5, 0.0941], ["Pt", "4i", 0, 0.5, 0.2974], ["Zn", "1c", 0.5, 0.5, 0], ["Sn", "2h", 0.5, 0.5, 0.1923], ["Sn", "2h", 0.5, 0.5, 0.3976]], "relaxed_in": "r²SCAN", "starting_structure": "a guess, made by putting other elements into another crystal's structure, and relaxing or resizing it with learned potentials"}, "ground_state": {"method": "r²SCAN", "program": "dft", "energy_above_hull_meV_per_atom": 0, "magnetic_order": "none"}, "notes_on_the_results": {"notes": ["By Löwdin's projections in the DFT code, Pt2's d orbitals hold 9.06 electrons, and dxy + dx²−y² − (dxz + dyz)/2 − dz² is +0.02, with z along the axis of Vzz; Pt3's d orbitals hold 9.06 electrons, and dxy + dx²−y² − (dxz + dyz)/2 − dz² is +0.02, with z along the axis of Vzz; Pt4's d orbitals hold 9.07 electrons, and dxy + dx²−y² − (dxz + dyz)/2 − dz² is +0.01, with z along the axis of Vzz. These counts move charge from anions to cations, so they compare only between sites with like neighbours, and to about 0.03 electron. A positive imbalance makes Vzz more positive, but uneven p orbitals, which aren't counted, often outweigh it.", "The gradient at Pt1, Pt2, Pt3, Pt4, Pt5 and Pt6 is what is left of large parts that cancel.", "At Zn, Sn1 and Sn2, a coarser mesh of k-points may change the gradient by up to a quarter, or by 0.04 × 10²¹ V/m² where it is small.", "We haven't compared a gradient at Pt1, Pt2, Pt3, Pt4, Pt5 and Pt6 with measurement, so the known error doesn't cover it."]}, "run_times": {"this_property": ["r²SCAN single point with electric field gradients (20 atoms, 576 k-points): 1.8 min on 4 vCPUs (Intel Xeon).", "r²SCAN single point with electric field gradients on a coarser k-mesh as a check (20 atoms, 324 k-points): 56 s on 4 vCPUs (Intel Xeon).", "r²SCAN single point (20 atoms, 676 k-points): 66 s on 16 vCPUs (Intel Xeon).", "Together these used 29 vCPU-minutes."]}}